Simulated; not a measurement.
{"formula": "MnPtCuGa", "space_group": "F-43m", "property": "magnetic moments under pressure", "method": {"name": "r²SCAN, from cells of slightly less and more volume with the shape and atoms relaxed, at 0 K", "program": "dft", "known_error": "In our tests of r²SCAN on three strongly magnetic metals, the net moment's fall with pressure was within 12% of the measured one in two of them, but three times too small in YFe₂, and in 29 crystals whose d ln m/d ln V was 1 or more, another meta-GGA found no magnetic order in half, and typically differed by a factor of two in the rest."}, "notes": ["The values leave out spin–orbit coupling.", "The remaining notes are on the crystal's structure and ground state.", "r²SCAN can give a metal moments that are too large, or that the real one lacks, and can choose the wrong order."], "structure": {"cell": {"a": 6.071}, "sites": [["Mn", "4a", 0, 0, 0], ["Pt", "4c", 0.25, 0.25, 0.25], ["Cu", "4d", 0.75, 0.75, 0.75], ["Ga", "4b", 0.5, 0.5, 0.5]], "relaxed_in": "r²SCAN", "starting_structure": "a calculated one from the Open Quantum Materials Database"}, "values": {"log_moment_slope_with_log_volume": 0.42, "hydrostatic_bulk_modulus_GPa": 156}, "ground_state": {"method": "r²SCAN", "program": "dft", "energy_above_hull_meV_per_atom": 54, "magnetic_order": "ferromagnetic"}, "notes_on_the_results": {"notes": ["With 2% less and more volume (steps of 0.02 in ln V), and the shape and atoms relaxed, in the same magnetic order, the pressure changes by +3.26 and −2.96 GPa, which is a bulk modulus of 156 GPa.", "The integral of the spin density's size, which is 1.13 μB per atom, changes by −0.88% when squeezed and by +0.82% when stretched, so d ln m/d ln V is 0.42. The net moment changes by −0.037 and +0.034 μB per formula unit."]}, "run_times": {"this_property": ["r²SCAN relaxation in a fixed cell, 3 runs (4 atoms, 16×16×16 k-mesh, spin-polarised, 1 step): 10 to 21 s each on 16 vCPUs (Intel Xeon), summing to 45 s."]}}